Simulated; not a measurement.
{"formula": "Ca2AlVO5", "space_group": "Cm", "property": "magnetic ordering temperature, exchange couplings and magnons", "method": {"name": "r²SCAN+U (U = 1 eV on V) fit to collinear orders' energies, with a classical Monte Carlo", "program": "The DFT code and UppASD 6.0.2", "known_error": "On oxides and fluorides with a U it was mostly too low, and came within a quarter of the measured ordering temperature for 7 of 9 in our first test but only 1 of 11 in a second, where it gave 0.1 to 2 times the measured one, and it was far too high for a ferromagnetic iodide."}, "notes": ["The couplings are from the energies of collinear orders, with the relaxed crystal held. 13 runs were made, in cells of up to 72 atoms. The k-meshes have 12 to 27 points.", "The magnons are from linear spin-wave theory without anisotropy.", "The Curie–Weiss temperature is much rougher than an ordering temperature, and can have the wrong sign where couplings compete.", "A coupling's neighbours are the number of such pairs that an atom of its first site has, on average.", "With the same couplings, quantum spins S would have mean-field and Curie–Weiss temperatures (S + 1)/S times as large as these classical ones.", "With a U the couplings and magnons may still be too strong. Classical spins order too low, which can hide that in the temperature.", "The remaining notes are on the crystal's structure and ground state.", "In our tests on oxides, the gap in r²SCAN with a U missed measured ones by 0.5 eV on average, and was about as often too wide as too narrow.", "r²SCAN+U can choose the wrong magnetic order, or give one to a crystal that really has none.", "With a U, an order of the d orbitals can distort a crystal far more than it really does."], "caution": "Some of these results are doubtful; see the notes after them.", "values": {"neel_temperature_K": 73, "mean_field_temperature_K": 114, "curie_weiss_temperature_K": 1.1, "model_keeps_the_order": true, "magnon_bandwidth_meV": 37, "fastest_magnon_speed_km_per_s": 14, "slowest_magnon_speed_km_per_s": 2.0, "mean_spins_with_what_they_induce_μB": {"V": 2.0}, "chief_couplings": [{"pair": "V–V", "distance_Å": 3.86, "neighbours": 2, "spins": "parallel", "J_meV": 4.75}, {"pair": "V–V", "distance_Å": 3.9, "neighbours": 2, "spins": "opposed", "J_meV": -2.37}, {"pair": "V–V", "distance_Å": 5.35, "neighbours": 2, "spins": "opposed", "J_meV": -2.67}, {"pair": "V–V", "distance_Å": 5.62, "neighbours": 2, "spins": "opposed", "J_meV": -2.16}, {"pair": "V–V", "distance_Å": 7.16, "neighbours": 2, "spins": "opposed", "J_meV": -0.12}, {"pair": "V–V", "distance_Å": 7.72, "neighbours": 2, "spins": "parallel", "J_meV": 2.71}]}, "structure": {"cell": {"a": 7.719, "b": 14.328, "c": 5.347, "beta": 133.24}, "sites": [["Ca", "4b", 0, 0.1401, 0], ["Ca", "4b", 0.0642, 0.3597, 0.0596], ["Al", "2a", 0.1082, 0, 0.5714], ["Al", "2a", 0.4564, 0, 0.418], ["V", "4b", 0.0321, 0.25, 0.5405], ["O", "2a", 0.1805, 0, 0.3136], ["O", "2a", 0.3828, 0, 0.0157], ["O", "4b", 0.1033, 0.3961, 0.6323], ["O", "4b", 0.2798, 0.2351, 0.536], ["O", "4b", 0.2844, 0.2343, 0.0403], ["O", "4b", 0.4603, 0.3959, 0.4878]], "relaxed_in": "r²SCAN+U (U = 1 eV on V)", "starting_structure": "a calculated one from the Materials Project"}, "ground_state": {"method": "r²SCAN+U", "program": "dft", "energy_above_hull_meV_per_atom": 0, "magnetic_order": "antiferromagnetic"}, "notes_on_the_results": {"notes": ["They are fitted to E = −Σ J e·e over pairs of unit vectors, so a positive J favours parallel spins. There are 7 couplings, out to 7.7 Å, which take in those of longer bonds. The fit misses the energies by 0.03 meV per spin, where those energies span 19 meV per spin.", "All of one atom's couplings add up to: V +29.5 meV. In such a sum each counts as positive where it favours this order. In the model, parallel spins lie 15 meV per spin above this order, with the structure held.", "In the model this order is stable against every small turn, so no spiral, canting or other order lies lower.", "In one direction its order has next to no stiffness, since its layers or chains are hardly coupled or since couplings cancel, and a lone layer or chain of such spins never quite orders. So the Monte Carlo's figure is only an estimate: the temperature at which the order spreads across the finite sample that was simulated, or across one of its layers. Whether and where the real crystal orders would depend on its anisotropy and on quantum fluctuations, which are left out.", "The remaining notes are on the crystal's structure and ground state.", "The crystal's relaxation began in space group Ima2 with 18 atoms in the primitive cell, and didn't keep that symmetry."]}, "run_times": {"this_property": ["r²SCAN+U single point, 13 runs (spin-polarised): from 17 s (36 atoms, 3×3×3 k-mesh) to 81 s (72 atoms, 12 k-points) on 16 vCPUs (AMD EPYC), summing to 9.2 min.", "UppASD, classical Heisenberg Monte Carlo temperature scan with the model's ground state and spin waves (4 spins and 24 couplings per cell, supercells of some thousands of spins): 22 s on 16 vCPUs (Intel Xeon).", "Together these used 2.5 vCPU-hours."]}}